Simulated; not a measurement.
{"formula": "PaSe2S", "space_group": "P2_1/m", "property": "relaxed structure and formation energy", "method": {"name": "r²SCAN+rVV10", "program": "dft", "known_error": "On compounds of Pa to Cm in our tests, with or without rVV10, it missed over 50 measured formation enthalpies by 0.07 to 0.08 eV per atom and 147 volumes by 2.2% on average. Its competing phases and elements may have used any of our builds. Put on one zero, their energies agreed within 0.13 meV per atom in nine of ten, but about one magnetic run in fifty ended in another state."}, "notes": ["The values with spin–orbit coupling rest on a further run, with no atom moved and the spins started along c. All the others leave it out. With Pa to Cm we haven't tested the coupling's effect on the formation energy against measurement, and it can differ much between functionals and between programs.", "The hull is built from a list of measured and predicted phases of these elements, in the same method. Most of those were relaxed by a learned potential and then loosely by DFT, which in a few left the potential's cell as it was.", "In our tests the cohesive energies of Th to Cm missed by up to 1 eV per atom.", "The states at the Fermi level are averaged over about 0.1 eV.", "A label such as Se1 counts that element's sites, in the structure's order.", "Our list of phases has no other structure of this formula, so none was compared.", "Few compounds of Pa have been made, so a missing competing phase is likelier than usual.", "Protactinium has no stable isotope, so this crystal is radioactive."], "caution": "Some of these results are doubtful; see the notes after them.", "structure": {"cell": {"a": 5.405, "b": 3.978, "c": 9.178, "beta": 98.5}, "sites": [["Pa", "2e", 0.2095, 0.25, 0.3388], ["Se", "2e", 0.0867, 0.25, 0.8283], ["Se", "2e", 0.5793, 0.25, 0.8293], ["S", "2e", 0.7375, 0.25, 0.4511]], "relaxed_in": "r²SCAN+rVV10", "before_relaxation": {"source": "a guess, made by putting other elements into another crystal's structure, and relaxing or resizing it with learned potentials", "space_group": "P2_1/m", "cell": {"a": 5.403, "b": 3.995, "c": 9.814, "beta": 97.3}, "sites": [["Pa", "2e", 0.2143, 0.25, 0.3449], ["Se", "2e", 0.0743, 0.25, 0.8121], ["Se", "2e", 0.5697, 0.25, 0.8122], ["S", "2e", 0.7404, 0.25, 0.4584]]}}, "values": {"formation_energy_eV_per_atom": -1.439, "energy_above_hull_meV_per_atom": 0, "cohesive_energy_eV_per_atom": 5.27, "band_gap_eV": 0.0, "states_at_fermi_level_per_eV_per_atom": 0.56, "unenhanced_sommerfeld_coefficient_mJ_per_K2_per_mol_of_atoms": 1.33, "density_g_per_cm3": 7.17, "volume_Å3_per_atom": 24.39, "magnetic_order": "ferromagnetic", "kind_of_order_is_decided_in_this_method": false, "net_moment_μB_per_formula_unit": 0.27, "formation_energy_with_spin_orbit_eV_per_atom": -1.456, "band_gap_with_spin_orbit_eV": 0.0, "dimensions_of_bonding": 2, "is_polar": false, "nearest_neighbours_Å": {"Se–Se": 2.66, "Pa–S": 2.76}, "neighbours": {"Pa": "4 S (2 at 2.76 and 2 at 2.89 Å) and 4 Se (2 at 2.85 and 2 at 2.86 Å)", "Se1": "2 Se at 2.66 and 2.74 Å and 2 Pa at 2.85 Å", "Se2": "2 Se at 2.66 and 2.74 Å and 2 Pa at 2.86 Å", "S": "4 Pa (2 at 2.76 and 2 at 2.89 Å)"}, "shortest_distances_of_other_pairs_Å": {"Pa–Pa": 3.98}, "lowest_mixture_of_other_formulas": [{"formula": "PaSe3", "space_group": "P2_1/m", "share_of_atoms": 0.6, "formation_energy_eV_per_atom": -1.356, "structure_is_by_analogy": true}, {"formula": "Pa2S5", "space_group": "C2/c", "share_of_atoms": 0.35, "formation_energy_eV_per_atom": -1.776, "structure_is_from": "Alexandria"}, {"formula": "Se", "share_of_atoms": 0.05}], "energy_above_that_mixture_meV_per_atom": -3}, "notes_on_the_results": {"notes": ["DFT reaches this structure both by itself and after a learned potential has taken the relaxation's first steps. No distortion of lower symmetry was looked for, except any that an order of spins or orbitals brings, so the crystal may be unstable against one.", "Another state ties with parallel spins, which are shown by convention.", "Through its 4 Se and 4 S, Pa shares faces with 2 Pa, edges with 4 Pa, and corners with 2 Pa.", "The strongest bonds, judged by their lengths, form layers, and the shortest contact between those is Se–Se at 3.91 Å.", "The formation energy is relative to tetragonal Pa, trigonal Se and orthorhombic S₈.", "The magnetic order is undecided, since the lowest states are too close to rank with confidence. DFT often gives a metal weak moments that the real one lacks, so this one's may not be real.", "Its states at the Fermi level have no value with spin–orbit coupling, since the ground state and the further runs with it and without it don't all have the same net moment, which may or may not be the coupling's doing."]}, "run_times": {"relaxation_and_ground_state": ["The learned potential PET-MAD, first guess at the structure, which DFT may not use (8 atoms): 12 s on 4 vCPUs (AMD EPYC).", "r²SCAN+rVV10 single point, 3 runs (8 atoms): from 12 s (168 k-points, light settings) to 20 s (48 k-points, spin-polarised) on 4 vCPUs (Intel Xeon), summing to 48 s.", "r²SCAN+rVV10 single point, 24 runs (spin-polarised, light settings): from 6 s (8 atoms, 168 k-points) to 19 s (16 atoms, 90 k-points) on 16 vCPUs, summing to 4.4 min.", "r²SCAN+rVV10 relaxation, 13 runs: from 8 s (8 atoms, 80 k-points, 8 steps) to 77 s (16 atoms, 100 k-points, spin-polarised, 13 steps) on 16 vCPUs, summing to 9.1 min.", "r²SCAN+rVV10 single point with band energies (8 atoms, 448 k-points, bands at 336 k-points, spin-polarised): 58 s on 16 vCPUs (Intel Xeon).", "r²SCAN+rVV10 single point with density of states, 2 runs (8 atoms, 108 k-points, 864-point k-mesh for the density of states, spin-polarised): 12 to 15 s each on 16 vCPUs (AMD EPYC).", "r²SCAN+rVV10+SOC single point with density of states (8 atoms, 108 k-points, 864-point k-mesh for the density of states): 53 s on 16 vCPUs (AMD EPYC).", "Together these used 4.3 vCPU-hours."]}}